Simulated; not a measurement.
{"series": "elimination from an adsorbed fragment, as the crystal changes (reaction: SiH₂Cl* → SiH* + HCl(g); face: (110); cover of the other sites: H; site: two bonded surface atoms)", "what_changes": "the crystal", "about": "These values are gathered from the members' own records, and the series may have further members that aren't given here. A pair of members is compared in the methods that have both. The methods disagree on it if two put it in opposite orders, each by more than any stated margin, and it's otherwise too close to tell if one is within that margin. Signs are counted likewise. A percentage is null where the mean size is within the margin. Agreement between methods doesn't show that they're right.", "quantities": [{"quantity": "the barrier from the lowest earlier minimum on the surface to the saddle, in eV", "methods_and_checks": ["Plane-wave PAW DFT on slabs in the DFT code, with no zero-point terms. A learned potential proposed the structures, r²SCAN+rVV10 converged them, and any other method is a single point on those. This sort of step hasn't been checked against measurements. Where 17 of our saddles' energies from the gas were set against experiments, mostly for small molecules on silicon and metals, r²SCAN+rVV10 was off by 0.38 eV on average (70% of their mean size), and too low in 16. On the same structures the error was 0.30 eV (55%) in rev-vdW-DF2, 0.28 eV (51%) in RPBE. RPBE has no dispersion term, so can put a state that dispersion binds, as it does a large adsorbed molecule, far too high. The methods' agreement is therefore also counted without it. A value “on a cluster” is a hybrid's on the slab, corrected to the named method on a cluster that is cut from it, and so isn't independent of that hybrid's."], "members": [{"member": "Ge, at two bonded surface atoms (Ge–SiH₂Cl and Ge–H)", "r²SCAN+rVV10": 2.62, "CCSD(T) on a cluster": 3.19, "HSE06-D3(BJ)": 2.73, "rev-vdW-DF2": 2.29, "RPBE": 2.29, "ωB97M-V": 3.21}, {"member": "Si, at two bonded surface atoms (Si–SiH₂Cl and Si–H)", "r²SCAN+rVV10": 2.75, "CCSD(T) on a cluster": 3.12, "HSE06-D3(BJ)": 2.76, "rev-vdW-DF2": 2.49, "RPBE": 2.53, "ωB97M-V": 3.1}], "agreement": {"margin": 0.03, "all methods but CCSD(T) on a cluster and RPBE": {"on_each_member's_sign": {"agree": 2, "disagree": 0}, "on_each_pair's_order": {"agree": 0, "disagree": 1}}, "all methods": {"on_each_member's_sign": {"agree": 2, "disagree": 0}, "on_each_pair's_order": {"agree": 0, "disagree": 1}}, "HSE06-D3(BJ) against r²SCAN+rVV10": {"on_each_member's_sign": {"agree": 2, "disagree": 0}, "on_each_pair's_order": {"agree": 0, "disagree": 0, "too_close_to_tell": 1}, "mean_difference": 0.06, "mean_absolute_difference_as_percent_of_the_mean_size": 2.2, "mean_absolute_difference_in_changes_between_members_as_percent_of_their_mean_size": 76.9}, "rev-vdW-DF2 against r²SCAN+rVV10": {"on_each_member's_sign": {"agree": 2, "disagree": 0}, "on_each_pair's_order": {"agree": 1, "disagree": 0}, "mean_difference": -0.295, "mean_absolute_difference_as_percent_of_the_mean_size": 11.0, "mean_absolute_difference_in_changes_between_members_as_percent_of_their_mean_size": 53.8}, "ωB97M-V against r²SCAN+rVV10": {"on_each_member's_sign": {"agree": 2, "disagree": 0}, "on_each_pair's_order": {"agree": 0, "disagree": 1}, "mean_difference": 0.47, "mean_absolute_difference_as_percent_of_the_mean_size": 17.5, "mean_absolute_difference_in_changes_between_members_as_percent_of_their_mean_size": 184.6}, "CCSD(T) on a cluster against r²SCAN+rVV10": {"on_each_member's_sign": {"agree": 2, "disagree": 0}, "on_each_pair's_order": {"agree": 0, "disagree": 1}, "mean_difference": 0.47, "mean_absolute_difference_as_percent_of_the_mean_size": 17.5, "mean_absolute_difference_in_changes_between_members_as_percent_of_their_mean_size": 153.8}, "RPBE against r²SCAN+rVV10": {"on_each_member's_sign": {"agree": 2, "disagree": 0}, "on_each_pair's_order": {"agree": 1, "disagree": 0}, "mean_difference": -0.275, "mean_absolute_difference_as_percent_of_the_mean_size": 10.2, "mean_absolute_difference_in_changes_between_members_as_percent_of_their_mean_size": 84.6}}}, {"quantity": "the largest rise on the whole way from the reactants to the products, any desorption included, in eV", "methods_and_checks": ["Plane-wave PAW DFT on slabs in the DFT code, with no zero-point terms. A learned potential proposed the structures, r²SCAN+rVV10 converged them, and any other method is a single point on those. This sort of step hasn't been checked against measurements. Where 17 of our saddles' energies from the gas were set against experiments, mostly for small molecules on silicon and metals, r²SCAN+rVV10 was off by 0.38 eV on average (70% of their mean size), and too low in 16. On the same structures the error was 0.30 eV (55%) in rev-vdW-DF2, 0.28 eV (51%) in RPBE. RPBE has no dispersion term, so can put a state that dispersion binds, as it does a large adsorbed molecule, far too high. The methods' agreement is therefore also counted without it. A value “on a cluster” is a hybrid's on the slab, corrected to the named method on a cluster that is cut from it, and so isn't independent of that hybrid's."], "members": [{"member": "Ge, at two bonded surface atoms (Ge–SiH₂Cl and Ge–H)", "r²SCAN+rVV10": 2.82, "CCSD(T) on a cluster": 3.19, "HSE06-D3(BJ)": 2.79, "rev-vdW-DF2": 2.43, "RPBE": 2.29, "ωB97M-V": 3.21}, {"member": "Si, at two bonded surface atoms (Si–SiH₂Cl and Si–H)", "r²SCAN+rVV10": 3.03, "CCSD(T) on a cluster": 3.12, "HSE06-D3(BJ)": 2.96, "rev-vdW-DF2": 2.73, "RPBE": 2.53, "ωB97M-V": 3.1}], "agreement": {"margin": 0.03, "all methods but CCSD(T) on a cluster and RPBE": {"on_each_member's_sign": {"agree": 2, "disagree": 0}, "on_each_pair's_order": {"agree": 0, "disagree": 1}}, "all methods": {"on_each_member's_sign": {"agree": 2, "disagree": 0}, "on_each_pair's_order": {"agree": 0, "disagree": 1}}, "HSE06-D3(BJ) against r²SCAN+rVV10": {"on_each_member's_sign": {"agree": 2, "disagree": 0}, "on_each_pair's_order": {"agree": 1, "disagree": 0}, "mean_difference": -0.05, "mean_absolute_difference_as_percent_of_the_mean_size": 1.7, "mean_absolute_difference_in_changes_between_members_as_percent_of_their_mean_size": 19.0}, "rev-vdW-DF2 against r²SCAN+rVV10": {"on_each_member's_sign": {"agree": 2, "disagree": 0}, "on_each_pair's_order": {"agree": 1, "disagree": 0}, "mean_difference": -0.345, "mean_absolute_difference_as_percent_of_the_mean_size": 11.8, "mean_absolute_difference_in_changes_between_members_as_percent_of_their_mean_size": 42.9}, "ωB97M-V against r²SCAN+rVV10": {"on_each_member's_sign": {"agree": 2, "disagree": 0}, "on_each_pair's_order": {"agree": 0, "disagree": 1}, "mean_difference": 0.23, "mean_absolute_difference_as_percent_of_the_mean_size": 7.9, "mean_absolute_difference_in_changes_between_members_as_percent_of_their_mean_size": 152.4}, "CCSD(T) on a cluster against r²SCAN+rVV10": {"on_each_member's_sign": {"agree": 2, "disagree": 0}, "on_each_pair's_order": {"agree": 0, "disagree": 1}, "mean_difference": 0.23, "mean_absolute_difference_as_percent_of_the_mean_size": 7.9, "mean_absolute_difference_in_changes_between_members_as_percent_of_their_mean_size": 133.3}, "RPBE against r²SCAN+rVV10": {"on_each_member's_sign": {"agree": 2, "disagree": 0}, "on_each_pair's_order": {"agree": 1, "disagree": 0}, "mean_difference": -0.515, "mean_absolute_difference_as_percent_of_the_mean_size": 17.6, "mean_absolute_difference_in_changes_between_members_as_percent_of_their_mean_size": 14.3}}}, {"quantity": "the reaction energy, in eV", "methods_and_checks": ["Plane-wave PAW DFT on slabs in the DFT code, with no zero-point terms. A learned potential proposed the structures, r²SCAN+rVV10 converged them, and any other method is a single point on those. This sort of step hasn't been checked against measurements. Where 17 of our saddles' energies from the gas were set against experiments, mostly for small molecules on silicon and metals, r²SCAN+rVV10 was off by 0.38 eV on average (70% of their mean size), and too low in 16. On the same structures the error was 0.30 eV (55%) in rev-vdW-DF2, 0.28 eV (51%) in RPBE. RPBE has no dispersion term, so can put a state that dispersion binds, as it does a large adsorbed molecule, far too high. The methods' agreement is therefore also counted without it. A value “on a cluster” is a hybrid's on the slab, corrected to the named method on a cluster that is cut from it, and so isn't independent of that hybrid's."], "members": [{"member": "Ge, at two bonded surface atoms (Ge–SiH₂Cl and Ge–H)", "r²SCAN+rVV10": 2.82, "CCSD(T) on a cluster": 3.05, "HSE06-D3(BJ)": 2.79, "rev-vdW-DF2": 2.43, "RPBE": 2.19, "ωB97M-V": 3.05}, {"member": "Si, at two bonded surface atoms (Si–SiH₂Cl and Si–H)", "r²SCAN+rVV10": 2.98, "HSE06-D3(BJ)": 2.93, "rev-vdW-DF2": 2.69, "RPBE": 2.46, "ωB97M-V": 3.08}], "agreement": {"margin": 0.03, "all methods but CCSD(T) on a cluster and RPBE": {"on_each_member's_sign": {"agree": 2, "disagree": 0}, "on_each_pair's_order": {"agree": 0, "disagree": 0, "too_close_to_tell": 1}}, "all methods": {"on_each_member's_sign": {"agree": 2, "disagree": 0}, "on_each_pair's_order": {"agree": 0, "disagree": 0, "too_close_to_tell": 1}}, "HSE06-D3(BJ) against r²SCAN+rVV10": {"on_each_member's_sign": {"agree": 2, "disagree": 0}, "on_each_pair's_order": {"agree": 1, "disagree": 0}, "mean_difference": -0.04, "mean_absolute_difference_as_percent_of_the_mean_size": 1.4, "mean_absolute_difference_in_changes_between_members_as_percent_of_their_mean_size": 12.5}, "rev-vdW-DF2 against r²SCAN+rVV10": {"on_each_member's_sign": {"agree": 2, "disagree": 0}, "on_each_pair's_order": {"agree": 1, "disagree": 0}, "mean_difference": -0.34, "mean_absolute_difference_as_percent_of_the_mean_size": 11.7, "mean_absolute_difference_in_changes_between_members_as_percent_of_their_mean_size": 62.5}, "ωB97M-V against r²SCAN+rVV10": {"on_each_member's_sign": {"agree": 2, "disagree": 0}, "on_each_pair's_order": {"agree": 0, "disagree": 0, "too_close_to_tell": 1}, "mean_difference": 0.165, "mean_absolute_difference_as_percent_of_the_mean_size": 5.7, "mean_absolute_difference_in_changes_between_members_as_percent_of_their_mean_size": 81.2}, "RPBE against r²SCAN+rVV10": {"on_each_member's_sign": {"agree": 2, "disagree": 0}, "on_each_pair's_order": {"agree": 1, "disagree": 0}, "mean_difference": -0.575, "mean_absolute_difference_as_percent_of_the_mean_size": 19.8, "mean_absolute_difference_in_changes_between_members_as_percent_of_their_mean_size": 68.7}}}]}